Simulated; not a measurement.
{"subject": "Segregation of C in place of Si to the coincidence interface of Pnma NiSi(010) with Ta-terminated WC-type TaN(0001)", "series": ["Guests in place of Si at the coincidence interface of Pnma NiSi(010) with Ta-terminated WC-type TaN(0001), in which the guest changes", "C in place of Si at the interfaces of NiSi (MnP type), in which the other material or the faces that meet changes"], "method": "Plane-wave PAW r²SCAN, at a cutoff of 510 eV, with no spin–orbit coupling, zero-point energy or entropy. The periodic cell has 277 sites and one guest for every 1.42 nm² of the interface, 7.6 Å from its images. Its size is fixed, and its second interface, whose atoms are held, is 12.4 Å away across the NiSi. The learned potential PET-MAD proposed forms at the interface from 98 starts. r²SCAN relaxed 7 of those forms, mostly the likeliest to be lowest. The perfect crystal, in a cell of 96 sites, was searched likewise. Throughout, the perfect crystal included, the guest replaces one Si atom. It may prefer another sort of site, which isn't compared here. A guest beside a vacancy wasn't tried, and a large one may lie lower there. Nor was it tried on the sites of the TaN or inside that, where it may lie lower. Relaxations ran to 0.015 eV/Å, looser than the program's default, on 3 k-points with a Gaussian smearing of 0.25 eV. Each energy is a single point on 19 k-points, at a smearing of 0.15 eV, with a search for lower electronic states, extrapolated to no smearing. In those the program solves a few k-points and interpolates to the rest, which isn't its default, and the search's trials take a coarser mesh. The other cells' meshes are about as dense. The other methods are such single points on r²SCAN's lowest structures, scaled to their own volume of NiSi: PBEsol (480 eV, lengths × 0.9978) and RPBE (480 eV, lengths × 1.0162). Neighbours are an element's atoms up to 1.25 times as far as its nearest. A segregation energy is a form's energy less that of the guest's lowest form in the perfect crystal, so a negative one means that the interface binds it. Whether the guest would dissolve or precipitate isn't tested.", "known_errors": "In our tests on 6 cases at interfaces, twice the area moved the lowest segregation energy by 0.04 eV on average (8% of the mean size, and at most 0.11 eV), and the change in the work of separation by 0.07 eV on average (8% of the mean size, and at most 0.18 eV). Harder searches on other potentials found a form over 0.05 eV lower, in the bulk or at the interface, in none of 20 random cases, and on the faces in 4 of 20. None of those tests had a compound wire or SiO2. ", "lab_check": "Too few measurements could be compared to pass or fail our segregation energies at interfaces. Against the only one, a loosely measured enthalpy at Al's interface with Al₂O₃, r²SCAN bound the guest too weakly, by 57% of the measured size.", "clean_interface": {"method": "r²SCAN", "surface_cells_of_wire_and_partner": [5, 19], "angle_between_their_shortest_lattice_vectors_deg": 7.4, "wire_strain_percent": 0, "partner_principal_strains_percent": [3.5, -3.0], "wire_thickness_A": 12.4, "partner_thickness_A": 10.9, "wire_atoms_in_a_full_layer": 20, "wire_atoms_added_at_the_interface": 4, "wires_outer_layers": [{"atoms": 24, "spacing_from_the_partners_first_layer_A": 2.2}], "pairs_across_the_interface": {"Ni-N": {"shortest_A": 3.49}, "Ni-Ta": {"shortest_A": 2.49, "within_3.53_A": {"pairs_per_nm2": 27.4, "mean_A": 2.88}}, "Si-N": {"shortest_A": 3.63}, "Si-Ta": {"shortest_A": 2.53, "within_3.37_A": {"pairs_per_nm2": 25.3, "mean_A": 2.79}}}, "work_of_separation_J_m2": 4.55, "parted_face": "The faces keep the interface's own arrangement or number of atoms, so they aren't both perfect.", "work_of_adhesion_against_a_perfect_face_J_m2": 4.51, "work_of_parting_one_layer_within_the_wire_J_m2": 3.08, "found_by": "learned potentials' searches over translations and the number of the wire's formula units, with the lowest forms relaxed in r²SCAN. The orientation and termination were chosen, and the interface was kept sharp.", "antisites": "The clean interface already has Si near a site of the crystal's Ni (1.1 Å from the plane). Sites here are named by their atoms in the clean cell. So a guest or vacancy in such an atom's place is really on the other sublattice, and its binding includes that antisite's removal, while the other element in its place restores the crystal's order."}, "in_the_perfect_crystal": [{"form": "in place of Si", "r²SCAN": {"site_without_the_guest": {"neighbours": "6 Ni at a mean 2.34 Å and 4 Si at a mean 2.91 Å", "Voronoi_volume_A3": 12.3}, "guest_off_that_site_A": 0.32, "guest_to_neighbours_A": {"Ni": [1.93, 2.03, 2.04, 2.1, 2.1]}, "guest_Voronoi_volume_A3": 10.2, "largest_move_of_the_host_A": 0.37, "guest_Bader_charge_e": -0.76}}], "at_the_interface": [{"form": "in place of Si, 0.3 Å from the plane", "such_places_per_nm2": 0.7, "r²SCAN": {"site_without_the_guest": {"neighbours": "3 Ni at a mean 2.40 Å, 2 Ta at a mean 2.65 Å and 5 Si at a mean 2.68 Å", "Voronoi_volume_A3": 13.5}, "guest_off_that_site_A": 1.41, "guest_to_neighbours_A": {"Si": [1.89, 1.91], "Ta": [2.15, 2.17, 2.2]}, "guest_Voronoi_volume_A3": 11.3, "largest_move_of_the_host_A": 0.67, "guest_Bader_charge_e": -2.29, "segregation_energy_eV": -2.55}}, {"form": "in place of Si, 0.3 Å from the plane", "such_places_per_nm2": 0.7, "r²SCAN": {"site_without_the_guest": {"neighbours": "5 Ni at a mean 2.36 Å, 3 Ta at a mean 2.74 Å and 2 Si at a mean 2.77 Å", "Voronoi_volume_A3": 12.6}, "guest_off_that_site_A": 0.75, "guest_to_neighbours_A": {"Ni": [1.95, 1.95, 2.07], "Ta": [2.19, 2.19, 2.27]}, "guest_Voronoi_volume_A3": 9.9, "largest_move_of_the_host_A": 0.54, "guest_Bader_charge_e": -1.38, "segregation_energy_eV": -1.93}}, {"form": "off its site, 0.2 Å from the plane, with one Si site left empty 1.7 Å away", "such_places_per_nm2": 0.7, "r²SCAN": {"site_without_the_guest": {"neighbours": "5 Ni at a mean 2.38 Å, 3 Si at a mean 2.94 Å and 3 Ta at a mean 2.78 Å", "Voronoi_volume_A3": 13.3}, "guest_off_that_site_A": 1.67, "guest_to_neighbours_A": {"Ni": [1.86, 1.89], "Ta": [2.08, 2.1, 2.25]}, "guest_Voronoi_volume_A3": 11.0, "largest_move_of_the_host_A": 0.18, "guest_Bader_charge_e": -1.39, "segregation_energy_eV": -1.76}}, {"form": "in place of Si, 0.3 Å from the plane (the tightest site)", "such_places_per_nm2": 0.7, "r²SCAN": {"site_without_the_guest": {"Voronoi_volume_A3": 11.7}, "guest_off_that_site_A": 0.73, "guest_to_neighbours_A": {"Ni": [1.87, 1.96, 1.96], "Ta": [2.18, 2.29, 2.31]}, "guest_Voronoi_volume_A3": 9.4, "largest_move_of_the_host_A": 0.45, "guest_Bader_charge_e": -1.35, "segregation_energy_eV": -1.51}}, {"form": "in place of Si, 0.3 Å from the plane", "such_places_per_nm2": 0.7, "r²SCAN": {"site_without_the_guest": {"neighbours": "5 Ni at a mean 2.44 Å, 3 Si at a mean 2.85 Å and 3 Ta at a mean 2.81 Å", "Voronoi_volume_A3": 13.1}, "guest_off_that_site_A": 0.85, "guest_to_neighbours_A": {"Ni": [1.97, 1.98, 2.15], "Ta": [2.14, 2.24, 2.24]}, "guest_Voronoi_volume_A3": 9.8, "largest_move_of_the_host_A": 0.62, "guest_Bader_charge_e": -1.35, "segregation_energy_eV": -1.44}}, {"form": "in place of Si, 0.3 Å from the plane (the roomiest site)", "such_places_per_nm2": 0.7, "r²SCAN": {"site_without_the_guest": {"neighbours": "4 Ni at a mean 2.46 Å, 4 Si at a mean 2.75 Å and 3 Ta at a mean 2.80 Å", "Voronoi_volume_A3": 13.9}, "guest_off_that_site_A": 0.94, "guest_to_neighbours_A": {"Si": [1.85], "Ni": [2.0], "Ta": [2.1, 2.17, 2.18]}, "guest_Voronoi_volume_A3": 10.7, "largest_move_of_the_host_A": 0.75, "guest_Bader_charge_e": -1.91, "segregation_energy_eV": -1.41}}], "lowest_form": {"segregation_energy_eV": {"r²SCAN": -2.55, "PBEsol": -2.27, "RPBE": -2.43}, "agreement": "The methods agree on the sign. In r²SCAN, PBEsol and RPBE the interface binds the guest. They span 0.28 eV, or 11% of the largest."}, "cohesion": {"method": "The cell is parted between its two materials by 13 Å of vacuum, with a dipole correction, and relaxed. The change in the work of separation is the guest's energy on the faces less that in its lowest form at the interface (Rice and Wang's measure), so a positive one strengthens it and a negative one embrittles it. This is ideal brittle parting, with no plasticity, and it matters only as far as the guest gathers there. r²SCAN relaxed 3 of the potential's forms on the faces. The two materials stay joined at the cell's second interface.", "lab_check": "This sort missed its lab check, of the sign of a guest's effect on adhesion. With the guest in the lowest form that counted on either face, r²SCAN (in some cases r²SCAN+rVV10) had the right sign in 12 of 13 cases where it lowers a measured adhesion, and in 6 of 11 where it raises one (3 of 11 before we found values on oxides' faces unsound, and stopped counting them). With the guest kept on the wire's face those were 9 of 13 and 9 of 11. Most of the measurements are loose, and a bare face can be far more reactive than a real one.", "doubts": ["Some of these results are doubtful; see the notes after them."], "with_the_guest_on_the_face_of_the_wire": {"form": "in place of Si, in the outermost plane of the face of NiSi", "r²SCAN": {"site_without_the_guest": {"neighbours": "6 Ni at a mean 2.30 Å and 4 Si at a mean 3.20 Å"}, "guest_off_that_site_A": 0.5, "guest_to_neighbours_A": {"Ni": [1.81, 1.82, 1.86, 1.92]}, "largest_move_of_the_host_A": 0.71, "guest_Bader_charge_e": -0.77, "change_in_work_function_eV": 0.07, "segregation_energy_eV": -2.06}, "change_in_work_of_separation_eV_per_guest": {"r²SCAN": 0.49, "PBEsol": 0.23, "RPBE": 0.43}}, "with_the_guest_on_the_face_of_the_other_material": {"form": "1.1 Å beyond the outermost plane of the face of TaN, with one Si site left empty on the other face", "r²SCAN": {"site_without_the_guest": {"neighbours": "4 Ni at a mean 2.39 Å and 4 Si at a mean 2.66 Å"}, "guest_to_neighbours_A": {"Ta": [2.03, 2.05, 2.08]}, "largest_move_of_the_host_A": 0.28, "guest_Bader_charge_e": -1.59, "change_in_work_function_eV": -0.04}, "on_another_form": "In PBEsol the change is that of another of r²SCAN's forms there, which lies lower in that method."}, "notes_on_the_results": {"doubts": ["In r²SCAN, on the faces, the cell without the guest is magnetic, which may be an artefact.", "The clean NiSi parts more easily within itself, so this isn't where the joint would break, and its own atoms may also gain by staying on the other face."]}}, "structure": {"about": "The lowest form at the interface, relaxed in r²SCAN, in Å, from the guest outwards. The interface is normal to z.", "cell": [[5.11, 5.57, 0.0], [-15.33, 11.14, 0.0], [-0.8, 1.39, 23.283]], "atoms": "C 0.00 0.00 0.00; Si 1.23 1.06 -0.97; Si -0.27 -1.73 -0.76; Ta -0.31 1.63 1.36; Ta -1.40 -0.93 1.38; Ta 1.64 -0.67 1.31; N 0.01 -0.01 2.83; Ni 0.18 0.41 -2.99; Ni 0.10 3.10 -0.83; Ni 1.84 -2.57 -0.84; Si 0.87 -1.77 -2.83; Ni -2.49 -2.24 -1.00; Si -3.41 -0.02 -0.86; Si -2.30 2.61 -0.76; Ta 2.67 2.01 1.39; Ta 0.52 -3.32 1.38; Si -1.46 1.87 -2.81; Ni 2.55 -0.24 -2.69; Ni -2.37 -0.32 -2.87; Ni 3.57 0.94 -0.67; Ta -3.29 1.39 1.39; Si 3.65 -1.27 -0.85; N 1.06 2.63 2.82; N -1.08 -2.63 2.84; N 2.97 0.30 2.81; N -2.98 -0.29 2.84; N 1.89 -2.34 2.82; N -1.89 2.34 2.84; Ta -0.27 1.65 4.26; Ta -1.35 -0.99 4.26; Ta 1.62 -0.69 4.25; Si -0.87 -0.88 -4.52; Si -1.58 -3.51 -2.72; Ta -4.34 -1.25 1.36; Si 1.06 3.70 -2.81; Ta -2.15 4.02 1.41; Ta 3.48 -3.01 1.41; Ta 4.66 -0.39 1.40; Si 1.75 1.02 -4.46; Si 1.01 -4.78 -0.74; Ni -4.60 2.15 -0.90; Ni 0.05 2.54 -4.54; Si -0.92 5.17 -0.81; Ta 2.68 1.95 4.26; Ni -0.04 -3.08 -4.44; Ta 0.54 -3.33 4.26; Ta -3.24 1.35 4.26; Ni 2.52 -2.40 -4.34; Ni -4.88 0.34 -2.77; Si 3.44 -3.60 -2.62; Ni 3.32 -4.51 -0.61; Si -3.34 0.95 -4.46; N 0.01 -0.01 5.69; Ni -2.54 -2.39 -4.51; Ni 5.05 0.32 -2.68; N -0.81 4.98 2.84; N 0.84 -4.99 2.86; Ni -3.57 4.62 -0.70; Ni -2.46 3.16 -4.44; N -4.85 2.04 2.84; Ni 5.17 -2.96 -0.78; N 4.85 -2.07 2.87; Si -3.93 3.68 -2.72; Si 4.17 -0.90 -4.33; Ni 0.12 0.40 -6.13; Ta -4.31 -1.28 4.26; Ta -2.16 3.99 4.27; Ta 4.57 -0.40 4.28; Ta 3.49 -3.04 4.29; N 1.08 2.62 5.70; Ta 2.42 -5.73 1.41; N -1.07 -2.66 5.70; Si 0.96 -1.79 -6.08; N -2.96 -0.31 5.70; N 2.96 0.28 5.71; N -1.88 2.33 5.70; Si 1.59 -4.61 -4.21; N 1.89 -2.35 5.71; Ta -5.14 3.67 1.36; Ta -6.23 1.10 1.34; Ni -2.30 5.42 -2.69; Si -0.81 4.72 -4.40; N -3.77 4.66 2.85; Ni 2.65 -0.29 -6.07; N 3.74 -4.70 2.86; Si -1.58 1.92 -6.19; Ni -2.44 -0.27 -6.21; Si 5.97 -1.79 -2.52; Ni 2.56 -5.86 -2.55; Ni -4.98 2.50 -4.41; Ta 6.46 -2.79 1.43; Si -6.41 2.01 -2.61; Ni 5.10 -3.12 -4.20; Ta -1.35 -0.99 7.13; Ta -0.27 1.64 7.14; Si -1.57 -3.67 -6.16; Ta 1.61 -0.69 7.15; Ta 2.41 -5.68 4.30; Ni -6.78 3.30 -0.76; Ta -6.20 1.06 4.26; N -0.81 4.97 5.70; Ta -5.13 3.69 4.26; N 0.81 -5.00 5.72; Ta 5.32 -5.31 1.40; Si -4.11 -1.78 -6.20; Ta -4.13 6.32 1.41; Ni 5.19 -5.20 -2.45; N -4.84 2.03 5.70; Si 4.16 -6.52 -0.76; N 4.84 -2.06 5.74; Si 3.51 -3.72 -5.89; Ta 2.69 1.93 7.16; Ni -4.97 0.39 -6.12; Ta 0.54 -3.34 7.14; Si -0.79 -0.88 -7.86; Si -5.78 5.41 -0.68; Ni 5.20 0.37 -6.00; Ta -3.23 1.35 7.14; Si 1.73 1.00 -7.79; Ni 7.64 -2.38 -0.92; Ni -4.82 5.95 -2.64; Si -8.06 1.34 -0.83; Ta 6.44 -2.75 4.31; Si -4.06 3.78 -6.08; Ni 0.03 2.50 -7.84; Si 6.91 -4.48 -0.74; N -3.76 4.67 5.71; N 3.77 -4.71 5.74; Ni 0.09 -3.07 -7.76; Ta 0.80 4.28 7.14; Ni 2.59 -2.44 -7.59; Ni -2.40 5.29 -6.07; Ta -2.15 3.99 7.15; N -7.83 1.71 2.87; N 7.81 -1.79 2.89; N -6.75 4.35 2.85; N 6.69 -4.42 2.89; Ta 4.57 -0.40 7.18; Si -3.28 6.58 -4.34; Ta 3.50 -3.04 7.18; N -0.01 -0.02 8.55; Ni -2.48 -2.37 -7.87; Si -5.85 4.69 -4.23; Si 6.07 -1.82 -5.84; Ta -4.05 6.32 4.29; Si -3.43 0.98 -7.89; Ni 2.65 -5.88 -5.80; Ta 5.36 -5.40 4.30; Si 4.26 -6.47 -4.11; Si 4.26 -0.95 -7.63; Ni -2.56 3.17 -7.89; Ta -8.13 3.31 1.43; N -1.09 -2.65 8.55; N 1.10 2.61 8.57; Si 1.74 -4.64 -7.56; Ni 7.67 -2.42 -4.14; N -2.96 -0.32 8.55; N -1.89 2.32 8.56; N 1.90 -2.35 8.57; N 2.96 0.28 8.61; Si -0.88 4.68 -7.79; Si -6.64 1.92 -6.00; Si 6.81 -4.62 -4.12; Ni 6.38 -6.63 -0.58; Ni -7.54 3.18 -4.29; Ni -5.03 7.87 -0.92; Ta -7.06 6.01 1.43; Ni 5.21 -5.21 -5.82; Ni -7.42 5.23 -2.54; N 5.62 -7.05 2.86; N -5.68 7.01 2.88; Ta 2.42 -5.69 7.19; Ni 0.19 0.36 -9.50; Ta -6.18 1.05 7.15; Ta -5.10 3.69 7.14; Ni 5.12 -3.11 -7.49; Ni -5.11 2.53 -7.72; Ta -8.09 3.39 4.29; Ni -4.97 5.98 -5.91; Ni 2.76 -0.29 -9.38; Si 8.71 -3.71 -2.52; Ta 9.40 -2.47 1.42; N -7.80 1.73 5.73; N 7.80 -1.78 5.75; N -6.73 4.37 5.73; Si 1.32 -2.03 -9.57; N 6.72 -4.42 5.75; Ni -2.39 -0.25 -9.60; Si -1.55 1.90 -9.60; N -0.80 4.95 8.57; N -4.79 2.03 8.55; Ta 6.45 -2.76 7.21; N 4.84 -2.06 8.63; Ta -1.36 -1.01 9.98; Ta 1.56 -0.69 10.01; Ta -0.33 1.66 10.03; Si -9.12 3.68 -2.61; Ta -7.01 6.03 4.30; Si -1.44 -3.73 -9.44; Ta -4.03 6.32 7.18; N -3.72 4.67 8.57; N 5.92 0.57 8.60; Ta 5.38 -5.40 7.21; Ta 0.50 -3.28 9.97; Si -4.10 -1.76 -9.52; N 3.77 -4.71 8.62; Si 3.58 -3.71 -9.17; Ni 5.30 0.29 -9.16; Ta 9.40 -2.47 4.31; Ta 2.69 1.93 10.10; Ta -3.20 1.30 10.06; Si -3.40 6.62 -7.63; N -5.65 7.01 5.74; N 5.64 -7.06 5.75; Si -5.96 4.74 -7.55; Si 4.22 -6.44 -7.49; Ni -5.14 0.38 -9.45; Ta 0.81 4.23 10.00; Ni 7.67 -2.40 -7.47; Ta -2.16 3.98 10.03; Si -4.30 3.87 -9.39; Si 8.65 -3.67 -5.83; Ta 3.45 -3.03 10.06; Si 6.83 -4.57 -7.47; Ta 4.58 -0.39 10.11; Ni -2.59 5.38 -9.41; Si -0.62 -0.95 -11.14; Si 6.07 -1.96 -9.22; Si 6.11 -7.36 -5.88; Ni -7.64 3.22 -7.58; Ni 2.67 -5.89 -9.22; Si 1.80 1.01 -11.11; Ta -8.07 3.39 7.18; Ni 7.79 -5.85 -5.84; Ni 0.10 2.57 -11.14; Ni 0.21 -3.34 -11.05; Ni -2.36 -2.41 -11.05; Ni 10.30 -3.10 -4.23; Ta -7.00 6.02 7.18; N -6.69 4.33 8.56; Ni 5.24 -5.19 -9.09; N -7.77 1.72 8.60; Si 3.71 -1.53 -11.06; Si -6.78 2.01 -9.41; Ta -6.11 1.06 10.01; N 7.82 -1.79 8.63; Ta -5.07 3.71 9.97; N 6.70 -4.43 8.65; Ta 2.42 -5.69 10.06; Si -3.73 0.98 -11.16; Ni -2.88 3.15 -11.02; Si -1.18 4.59 -11.07; Ta 9.41 -2.48 7.20; Ni 2.70 -3.69 -11.22; Ni -5.06 6.12 -9.20; Ta 6.38 -2.72 10.11; N -5.62 6.99 8.61; Ni 5.20 -3.33 -10.92; Si 1.28 -5.75 -11.09; Ta -3.97 6.35 10.12; Ta 5.33 -5.40 10.12; Ni -5.39 2.81 -11.10; Ni 10.22 -3.05 -7.53; Si 8.54 -3.53 -9.25; Si 6.06 -7.34 -9.18; Si 4.18 -6.13 -10.98; Ni 7.76 -5.79 -9.13; Ta -8.04 3.40 10.07; Si -3.54 6.78 -11.04; Si -6.08 5.13 -10.88; Ni 7.56 -2.30 -10.92; N -9.68 4.05 8.64; Ta -7.02 5.97 10.02; Si 6.60 -5.28 -11.00; Ni -7.81 3.44 -10.95; Ta 9.37 -2.55 10.10; Ni 4.96 -8.39 -10.88"}, "run_times": ["relaxations with the learned potential PET-MAD, which propose the guest's sites, 3 runs (96 to 277 atoms): 94 to 1,577 s each on 16 vCPUs (AMD EPYC).", "r²SCAN relaxation, 2 runs (96 atoms): 133 to 144 s each on 8 vCPUs (AMD EPYC).", "r²SCAN single point, with a search for lower electronic states, in the DFT code, 2 runs (96 atoms): 473 to 654 s each on 8 vCPUs (AMD EPYC, Intel Xeon).", "PBEsol stresses of the perfect crystal, for its lattice, in the DFT code (8 atoms): 54 s on 16 vCPUs (AMD EPYC).", "PBEsol single point, with a search for lower electronic states, in the DFT code, 2 runs (96 atoms): 205 to 303 s each on 8 vCPUs (AMD EPYC).", "RPBE stresses of the perfect crystal, for its lattice, in the DFT code (8 atoms): 49 s on 16 vCPUs (AMD EPYC).", "RPBE single point, with a search for lower electronic states, in the DFT code, 2 runs (96 atoms): 293 to 318 s each on 8 vCPUs (AMD EPYC, Intel Xeon).", "r²SCAN relaxation, 12 runs (277 atoms): 792 to 2,494 s each on 16 vCPUs (AMD EPYC, Intel Xeon, Intel Xeon 6975P-C).", "r²SCAN single point, with a search for lower electronic states, in the DFT code, 2 runs (277 atoms): 90 to 620 s each on one H200.", "r²SCAN single point, with a search for lower electronic states, in the DFT code, 9 runs (277 atoms): 91 to 831 s each on one H100.", "PBEsol single point, with a search for lower electronic states, in the DFT code, 4 runs (277 atoms): 60 to 85 s each on one H100.", "PBEsol single point, with a search for lower electronic states, in the DFT code, 2 runs (277 atoms): 42 to 70 s each on one H200.", "RPBE single point, with a search for lower electronic states, in the DFT code, 4 runs (277 atoms): 64 to 107 s each on one H100.", "RPBE single point, with a search for lower electronic states, in the DFT code, 2 runs (277 atoms): 54 to 83 s each on one H200.", "r²SCAN relaxation (277 atoms): 28 s on one H200.", "r²SCAN relaxation, 3 runs (277 atoms): 746 to 2,416 s each on 32 vCPUs (Intel Xeon 6975P-C, Intel Xeon Platinum 8259CL).", "r²SCAN relaxation, 2 runs (277 atoms): 44 to 49 s each on one H100."]}